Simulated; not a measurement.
{"formula": "BaB12H12", "space_group": "P31c", "property": "spin–orbit splittings at the band edges", "method": {"name": "r²SCAN with spin–orbit coupling", "program": "dft", "known_error": "In our tests on 11 semiconductors with no atom heavier than tellurium, r²SCAN's split-off energies were typically 5% under the measured ones (in Carrier and Wei, arXiv:cond-mat/0403409), while its gaps are usually too narrow, and its spin splittings have had only one test against measurement (Sakano et al., arXiv:1205.3005)."}, "notes": ["The bands, and so the gap, were made self-consistent with spin–orbit coupling, with no atom moved.", "The remaining notes are on the crystal's structure and ground state.", "The gap in r²SCAN is typically 20 to 30% too narrow, by our tests."], "structure": {"cell": {"a": 7.292, "c": 11.776}, "sites": [["Ba", "2b", "1/3", "2/3", -0.0003], ["B", "6c", 0.0848, 0.4711, 0.3477], ["B", "6c", 0.1365, 0.7194, 0.4023], ["B", "6c", 0.1797, 0.5448, 0.4887], ["B", "6c", 0.2121, 0.6998, 0.2613], ["H", "6c", 0.0016, 0.7596, 0.9223], ["H", "6c", 0.0739, 0.4586, 0.5706], ["H", "6c", 0.0902, 0.4223, 0.8249], ["H", "6c", 0.1243, 0.7243, 0.1816]], "relaxed_in": "r²SCAN", "starting_structure": "a calculated one from the Materials Project"}, "values": {"r²SCAN_gap_without_the_coupling_eV": 6.26, "r²SCAN_gap_with_the_coupling_eV": 6.26, "valence_top_at": "H", "conduction_bottom_at": "Γ", "valence_spin_splitting_meV": 0, "conduction_spin_splitting_meV": 0, "conduction_spin_splitting_coefficient_α_eV_Å": "under 0.05"}, "ground_state": {"method": "r²SCAN", "program": "dft", "energy_above_hull_meV_per_atom": 0, "magnetic_order": "none"}, "notes_on_the_results": {"notes": ["Without the coupling, neither edge is a threefold level that lies clear of the other bands, so no split-off energy is given.", "Spins at the valence edge: the band's two branches lie within 1 meV of each other. The edge is a valley away from the k-points at which time reversal makes them meet, so it has no linear coefficient.", "Spins at the conduction edge: the band's two branches lie within 1 meV of each other. Near Γ they have no splitting that is linear in k, or one with a coefficient under 0.05 eV Å. The fit gives about 0.005, which is too small to be resolved here."]}, "run_times": {"this_property": ["r²SCAN+SOC single point with band energies (50 atoms, 32 k-points, with a search for the band edges over many further k-points): 60 s on 16 vCPUs (AMD EPYC)."]}}